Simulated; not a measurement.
{"formula": "BeCl2·4H2O", "space_group": "P2_1/c", "property": "refractive index and optical absorption", "method": {"name": "r²SCAN+rVV10 by independent particles, moved to HSE06's gap, without excitons, local fields, phonons or spin–orbit coupling", "program": "dft", "known_error": "In our tests on three crystals of molecules or rare-gas atoms the refractive index was 6 to 9% too high, partly because their relaxed cells are denser than the measured ones."}, "notes": ["The onsets rest on HSE06's gap, which is too narrow in such crystals, and leave out excitons, which lower a real edge and so take back much of that error, or reverse it. In our two tests, that gap lay 0.3 and 0.4 eV above the measured edge of absorption.", "The remaining notes are on the crystal's structure and ground state.", "In a crystal of molecules, the gap in r²SCAN+rVV10 was typically 35 to 45% narrower than by G₀W₀ in our tests."], "structure": {"cell": {"a": 6.551, "b": 12.863, "c": 7.801, "beta": 103.56}, "sites": [["Be", "4e", 0.1838, 0.0972, 0.2557], ["O", "4e", 0.0376, 0.5945, 0.3898], ["O", "4e", 0.1461, 0.144, 0.4372], ["O", "4e", 0.2855, 0.5175, 0.786], ["O", "4e", 0.339, 0.1716, 0.176], ["H", "4e", 0.004, 0.1675, 0.4433], ["H", "4e", 0.1179, 0.6584, 0.4307], ["H", "4e", 0.1381, 0.5395, 0.3756], ["H", "4e", 0.2195, 0.124, 0.558], ["H", "4e", 0.2595, 0.5752, 0.8611], ["H", "4e", 0.3601, 0.1547, 0.0583], ["H", "4e", 0.4132, 0.5354, 0.7446], ["H", "4e", 0.4725, 0.1933, 0.2546], ["Cl", "4e", 0.2787, 0.7073, 0.0177], ["Cl", "4e", 0.3183, 0.0762, 0.8148]], "relaxed_in": "r²SCAN+rVV10", "starting_structure": "a calculated one from the Materials Project"}, "values": {"refractive_index_at_long_wavelengths": 1.54, "electronic_permittivity": 2.36, "refractive_index_at_589_nm": 1.55, "refractive_index_at_589_nm_by_polarisation": {"along b": 1.54, "nearly perpendicular to the ab plane": 1.55, "at 5° from a": 1.56}, "birefringence_at_long_wavelengths": 0.02, "birefringence_at_589_nm": 0.021, "abbe_number": 60, "onset_of_direct_absorption_at_1_per_μm_eV": 7.0, "onset_above_band_gap_eV": 0.11, "onset_of_direct_absorption_at_10_per_μm_eV": 7.71, "direct_absorption_at_589_nm_per_μm": 0, "efficiency_of_an_ideal_solar_cell_0.5_μm_thick_by_direct_absorption_percent": 0.0}, "measured": ["Measured on BeCl2(H2O)4 (phase not stated): refractive index 1.513 (at 589 nm, middle principal value)."], "ground_state": {"method": "r²SCAN+rVV10", "program": "dft", "energy_above_hull_meV_per_atom": 0, "magnetic_order": "none"}, "notes_on_the_results": {"notes": ["Every transition is moved up by 0.95 eV, which makes the least direct gap 6.88 eV, as in HSE06. That is also its band gap.", "The transition across r²SCAN+rVV10's least direct gap, at Γ, is weak: its Kane energy 2|p|²/m is 0.62 eV, as a mean over polarisations. The first transition at that point whose mean Kane energy is 1 eV or more lies 0.11 eV higher.", "Some polarisation reaches 1 per μm at 6.95 eV, and at 7.07 eV all of them do, a spread of 0.11 eV. The first polarisation lies at 10° from c and the last at 19° from a, 47° apart.", "Up to 14 eV, the mean ε₂, smoothed by 0.1 eV, has peaks of 3.3 at 10.1 eV, 3.3 at 11.4 eV and 3.3 at 12.5 eV."]}, "run_times": {"this_property": ["HSE06 single point with band energies (60 atoms, 12 k-points, bands at 6 k-points): 23 s on 32 vCPUs (AMD EPYC).", "r²SCAN+rVV10 single point with independent-particle optics (60 atoms, 32 k-points, 256 bands, k·p interpolation between the k-points): 49 s on 16 vCPUs (AMD EPYC).", "r²SCAN+rVV10 single point with independent-particle optics (60 atoms, 32 k-points, 1 k-point for the optics, 108 empty bands): 32 s on 16 vCPUs (AMD EPYC).", "Together these used 34 vCPU-minutes."]}}